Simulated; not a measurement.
{"formula": "CsRbGa2I8", "space_group": "R-3", "property": "electric field gradients and quadrupole couplings", "method": {"name": "r²SCAN+rVV10", "program": "dft", "known_error": "In our tests on 74 crystals, 83 quadrupole couplings of various elements lay typically 10% from the measured ones, and within 25% four times in five, though small ones can be far off."}, "notes": ["The gradients are for atoms at rest. Vzz is the tensor's principal value of largest size. A coupling is the size of eQVzz/h, for the isotope's tabulated quadrupole moment Q (Stone, IAEA, INDC(NDS)-0833, 2021). A site's number counts its element's sites in the structure's order.", "Spin–orbit coupling is left out, which can move the gradients at and beside I. In our tests it moved some heavy elements' by next to nothing, and Bi's in Bi₂Se₃ by over half.", "The remaining notes are on the crystal's structure and ground state.", "The gap of a halide in r²SCAN+rVV10 is typically 25 to 35% too narrow, by our tests.", "With spin–orbit coupling a gap in r²SCAN+rVV10 is usually too narrow, so it needn't be nearer the real one than the gap without."], "values": {"sites": {"Cs": {"Vzz_1e21_V_per_m2": -3.03, "asymmetry": 0.0, "isotope": "133Cs", "quadrupole_coupling_size_MHz": 0.251, "highest_NQR_line_MHz": 0.054}, "Rb": {"Vzz_1e21_V_per_m2": -0.168, "asymmetry": 0.0, "isotope": "87Rb", "quadrupole_coupling_size_MHz": 0.544, "highest_NQR_line_MHz": 0.272}, "Ga": {"Vzz_1e21_V_per_m2": -1.03, "asymmetry": 0.0, "isotope": "69Ga", "quadrupole_coupling_size_MHz": 4.28, "highest_NQR_line_MHz": 2.14}, "I1": {"Vzz_1e21_V_per_m2": 60.0, "asymmetry": 0.0, "Vzz_axis": "along c (towards a neighbouring Ga)", "isotope": "127I", "quadrupole_coupling_size_MHz": 998, "highest_NQR_line_MHz": 300}, "I2": {"Vzz_1e21_V_per_m2": 55.4, "asymmetry": 0.13, "Vzz_axis": "towards a neighbouring Ga", "isotope": "127I", "quadrupole_coupling_size_MHz": 921, "highest_NQR_line_MHz": 275}}}, "structure": {"cell": {"a": 7.655, "c": 32.082}, "sites": [["Cs", "3a", 0, 0, 0], ["Rb", "3b", 0, 0, 0.5], ["Ga", "6c", 0, 0, 0.2585], ["I", "6c", 0, 0, 0.3379], ["I", "18f", 0.0087, 0.3965, 0.5647]], "relaxed_in": "r²SCAN+rVV10", "starting_structure": "a calculated one from the Alexandria database"}, "ground_state": {"method": "r²SCAN+rVV10", "program": "dft", "energy_above_hull_meV_per_atom": 16, "magnetic_order": "none"}, "notes_on_the_results": {"notes": ["By Löwdin's projections, I1's p orbital along the axis of Vzz holds 1.46 electrons, and the two across it 1.88 each on average; I2's p orbital along the axis of Vzz holds 1.49 electrons, and the two across it 1.89 each on average. These counts move charge from anions to cations, so they compare only between sites with like neighbours, and to about 0.03 electron. In our tests such counts followed large changes of a gradient, but not always those of about 10%."]}, "run_times": {"this_property": ["r²SCAN+rVV10 single point with electric field gradients (12 atoms, 81 k-points): 15 s on 16 vCPUs (AMD EPYC).", "r²SCAN+rVV10 single point (12 atoms, 81 k-points): 22 s on 16 vCPUs (Intel Xeon).", "Together these used 9.9 vCPU-minutes."]}}